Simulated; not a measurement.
{"formula": "CuSiAsS", "space_group": "R3m", "property": "spin–orbit splittings at the band edges", "method": {"name": "r²SCAN with spin–orbit coupling", "program": "dft", "known_error": "In our tests on 11 semiconductors with no atom heavier than tellurium, r²SCAN's split-off energies were typically 5% under the measured ones (in Carrier and Wei, arXiv:cond-mat/0403409), while its gaps are usually too narrow, and its spin splittings have had only one test against measurement (Sakano et al., arXiv:1205.3005)."}, "notes": ["The bands, and so the gap, were made self-consistent with spin–orbit coupling, with no atom moved.", "Coordinates of k are in the reciprocal axes of the conventional cell.", "The remaining notes are on the crystal's structure and ground state.", "r²SCAN puts Cu's and Ag's filled d levels too high, so such a compound's gap is typically 0.6 to 1.1 eV too narrow, and can close."], "caution": "Some of these results are doubtful; see the notes after them.", "values": {"r²SCAN_gap_without_the_coupling_eV": 0.39, "r²SCAN_gap_with_the_coupling_eV": 0.38, "valence_top_at": "near k = (0.01, 0, 0)", "conduction_bottom_at": "zone-boundary point k = (0, 0.5, 1)", "valence_spin_splitting_meV": 3, "valence_spin_splitting_coefficient_α_eV_Å": 0.17, "conduction_spin_splitting_meV": 1, "conduction_spin_splitting_coefficient_α_eV_Å": 0.19}, "structure": {"cell": {"a": 3.774, "c": 18.502}, "sites": [["Cu", "3a", 0, 0, 0], ["Si", "3a", 0, 0, 0.4824], ["As", "3a", 0, 0, 0.8708], ["S", "3a", 0, 0, 0.3686]], "relaxed_in": "r²SCAN", "starting_structure": "a guess, made by putting other elements into another crystal's structure, and relaxing or resizing it with learned potentials"}, "ground_state": {"method": "r²SCAN", "program": "dft", "energy_above_hull_meV_per_atom": 0, "magnetic_order": "none"}, "notes_on_the_results": {"notes": ["r²SCAN's gap with the coupling, 0.38 eV, is well under HSE06's with spin–orbit coupling, 0.99, which can make the spin splittings many times too large.", "Without the coupling, neither edge is a threefold level that lies clear of the other bands, so no split-off energy is given.", "Spins at the valence edge: the band's two branches lie 2.8 meV apart. The edge lies 0.009 Å⁻¹ from Γ, where time reversal makes them meet, and under 1 meV higher than the band there. Near Γ they part by 2αk, with a linear coefficient α of 0.17 eV Å across [0 0 1] and next to nothing along it. The two branches carry next to no spin. What they have is about 1% of a full spin, and its share on one axis, 50%, doesn't count.", "Spins at the conduction edge: the band's two branches lie within 1 meV of each other. Near the zone-boundary point k = (0, 0.5, 1) they part by 2αk, with a linear coefficient α of 0.19 eV Å along [1 0 0] and next to nothing across it. The spins keep mostly to one axis, roughly along [1 3 1]. Their component along it makes up 97% of their squared length, with each direction of k weighted by its splitting squared. The points that are equivalent to it, or nearly, have other axes, and over them all the share is 53%."]}, "run_times": {"this_property": ["r²SCAN+SOC single point with band energies (4 atoms, 196 k-points, with a search for the band edges): 49 s on 4 vCPUs (AMD EPYC)."]}}